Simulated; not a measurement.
{"formula": "Ba2CuTeO6", "space_group": "P-1", "property": "the electronic and static permittivities, Born charges and optical vibrations at Γ", "method": {"name": "the dielectric response, starting from the crystal as relaxed in PBE0", "program": "our DFT code", "run_in": "PBE0", "as_run": ["Our DFT code calculated the response to a field and the vibrations at Γ by perturbation theory in PBE0, for the relaxed crystal, in its magnetic order. The force constants come from a coarser k-mesh than usual, on which soft polar vibrations come out too soft."], "by_quantity": ["birefringence: PBE0, of the electrons alone, at long wavelengths; in size", "refractive index: PBE0, of the electrons alone, at long wavelengths"], "in_general": "Perturbation theory gives the electronic permittivity and, except in most magnets, the Born charges. Where it can't take the ground state's functional, another stands in. Harmonic vibrations give the ions' part. Against measurements, r²SCAN's electronic permittivity was typically 5% off (HSE06's 2%), at worst 31% high or 66% low, and the top frequency 3%. Across 120 crystals, r²SCAN's static permittivity was typically 4% off below 20, and 21% above. Our DFT code gives the electrons' response and force constants. A repeat uses VASP. Our own scripts take slopes where runs give only forces or Berry phases, impose symmetry and sum rules, find the modes, and apply Gonze and Lee's formulas."}, "notes": ["Our DFT code calculated the response to a field and the vibrations at Γ by perturbation theory in PBE0, for the relaxed crystal, in its magnetic order. The force constants come from a coarser k-mesh than usual, on which soft polar vibrations come out too soft."], "structure": {"cell": {"a": 5.711, "b": 5.896, "c": 10.112, "alpha": 73.99, "beta": 88.27, "gamma": 61.14}, "sites": [["Ba", "2i", 0.1292, 0.7387, 0.3803], ["Ba", "2i", 0.2918, 0.438, 0.8498], ["Cu", "2i", 0.3967, 0.1822, 0.2144], ["Te", "1a", 0, 0, 0], ["Te", "1f", 0.5, 0, 0.5], ["O", "2i", 0.1424, 0.6498, 0.1308], ["O", "2i", 0.1563, 0.1042, 0.123], ["O", "2i", 0.1696, 0.1942, 0.3771], ["O", "2i", 0.3339, 0.8672, 0.9166], ["O", "2i", 0.3709, 0.2738, 0.5929], ["O", "2i", 0.3799, 0.799, 0.6427]], "relaxed_in": "PBE0", "starting_structure": "a calculated one from the Open Quantum Materials Database"}, "values": {"electronic_permittivity": 3.84, "static_permittivity": 16.0, "refractive_index": 1.96, "birefringence": 0.091, "lowest_optical_vibration_at_Γ_in_cm⁻¹": 49, "highest_vibration_at_Γ_without_the_longitudinal_shift_in_cm⁻¹": 747, "highest_vibration_at_Γ_with_the_longitudinal_shift_in_cm⁻¹": 750}, "notes_on_the_results": {"notes": ["Electronic permittivity ε∞, with the ions held: principal values of 3.67, 3.83 and 4.03, with a mean of 3.84. Well below the gap and above the vibrations, the mean gives a refractive index of 1.960, and the birefringence is 0.091.", "Born charges in e, as means over directions, with their range over an element's sites: Ba +2.76 to +2.86, Cu +2.15, Te +4.65 to +5.45, O −2.25 to −2.02.", "Static permittivity, with the ions free and the cell held: principal values of 13.5, 16.1 and 18.4, with a mean of 16.0. Of the 12.2 that the ions add to the mean, 2.26 comes from the vibration at 108 cm⁻¹ (kinetic energy 42% Ba, 28% O and 25% Te), 1.42 from that at 127 cm⁻¹ (54% Ba, 16% Te, 15% Cu and 15% O) and 1.10 from that at 104 cm⁻¹ (69% Ba, 12% Te and 12% O). The lowest vibration that adds 0.1 or more is at 78 cm⁻¹ (60% Ba, 23% Te and 14% O), and adds 0.62. The polar vibrations' mean frequency, weighted by what each adds and taken over inverse squares, is 129 cm⁻¹.", "Optical vibrations at Γ, without the longitudinal shift, run from 49 to 747 cm⁻¹, and number 57. The lowest one's kinetic energy is 45% Ba and 45% O, and the highest one's 99% O. With the field that a long polar wave brings, the highest frequency in any direction is 750 cm⁻¹, and that vibration's kinetic energy is 89% O."]}, "run_times": {"this_calculation": ["Our DFT code, PBE0 DFPT Γ-point phonons with their ground state (40 atoms, 8 k-points, spin-polarised): 9.1 h on 32 vCPUs (AMD EPYC).", "Our DFT code, PBE0 single point (40 atoms, 16 k-points, spin-polarised): 2.4 min on 16 vCPUs (AMD EPYC).", "Our DFT code, PBE0 DFPT permittivity and Born charges with their ground state (40 atoms, 16 k-points, spin-polarised): 52 min on 32 vCPUs (AMD EPYC).", "Together these used 320 vCPU-hours."]}}